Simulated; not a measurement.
{"formula": "Pd15CuZn4", "space_group": "P4/mmm", "property": "Bader charges", "method": {"name": "r²SCAN, with Bader's analysis of the density", "program": "our DFT code", "known_error": "In our tests on over 100 crystals, our DFT code's and VASP's mean charges of an element differed by 0.01 e in the median, and by about 0.3 e at most, in perchlorates, where our DFT code's match a calculation with all the electrons."}, "notes": ["Sites are numbered by element in the order of the structure's list, and are given only where an element's atoms differ by 0.05 e or more.", "A Bader charge is not an oxidation state: in a salt it's usually smaller, and in an alloy it also counts how the atoms share the space.", "Our own script averages the atoms' charges, and gives any maximum of the density on a bond between two like atoms of a non-metal or metalloid to those atoms.", "Electrons between the atoms, as in an electride, count as an atom's unless the density has a maximum there."], "structure": {"cell": {"a": 3.863, "c": 19.344}, "sites": [["Pd", "1a", 0, 0, 0], ["Pd", "2e", 0, 0.5, 0.5], ["Pd", "2g", 0, 0, 0.1983], ["Pd", "2g", 0, 0, 0.3993], ["Pd", "4i", 0, 0.5, 0.0986], ["Pd", "4i", 0, 0.5, 0.2989], ["Cu", "1c", 0.5, 0.5, 0], ["Zn", "2h", 0.5, 0.5, 0.199], ["Zn", "2h", 0.5, 0.5, 0.3996]], "relaxed_in": "r²SCAN", "starting_structure": "a calculated one from the Alexandria database"}, "values": {"mean_charges_e": {"Pd": -0.18, "Cu": 0.32, "Zn": 0.58}, "charges_of_unlike_sites_e": {"Pd1": -0.12, "Pd2": -0.19, "Pd3": -0.19, "Pd4": -0.19, "Pd5": -0.15, "Pd6": -0.19}, "mean_basin_volumes_Å3": {"Pd": 15.5, "Cu": 11.2, "Zn": 11.1}}, "ground_state": {"method": "r²SCAN", "program": "our DFT code", "energy_above_hull_meV_per_atom": 37, "magnetic_order": "none"}, "run_times": {"this_property": ["Our DFT code, r²SCAN single point with Bader charges (20 atoms, 864 k-points): 46 s on 16 vCPUs (Intel Xeon)."]}}